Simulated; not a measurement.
{"formula": "Cu3TaTeSe2S", "space_group": "Cm", "property": "infrared spectrum", "method": {"name": "r²SCAN, from the harmonic vibrations at Γ and the Born charges", "program": "dft", "known_error": "In our tests of r²SCAN on 200 measured infrared and Raman lines of 41 crystals, half of the frequencies were within 1.6% and nine in ten within 7%, soft ones worst, but no intensity was compared with a measurement."}, "notes": ["By symmetry, the optical modes are 12A′ + 9A″, seen in both Raman and infrared spectra.", "Only a few kinds of bond are examined in naming a mode's motion, so it may also stretch others.", "The lines are at their harmonic, transverse frequencies. Stability away from Γ wasn't calculated. Intensities are areas, averaged over directions and for a mole of the formula as it's written. A relative one has the largest as 100. Brackets give the direction of the field that is absorbed. Only the main shares of the kinetic energy are given.", "The values leave out spin–orbit coupling.", "The remaining notes are on the crystal's structure and ground state.", "r²SCAN puts Cu's and Ag's filled d levels too high, so such a compound's gap is typically 0.6 to 1.1 eV too narrow, and can close."], "values": {"infrared_active_lines": 21, "strongest_line_cm-1": 403, "its_intensity_km_per_mol": 126, "total_intensity_km_per_mol": 256, "highest_polar_longitudinal_frequency_cm-1": 410, "lines": [{"frequency_cm-1": 72, "symmetry": "A″ (∥ b)", "relative_intensity": 0, "raman_active": true, "kinetic_energy": "Cu 49%, Te 26%, Se 24%"}, {"frequency_cm-1": 75, "symmetry": "A′ (⊥ b)", "relative_intensity": 0, "raman_active": true, "kinetic_energy": "Cu 55%, Te 30%"}, {"frequency_cm-1": 78, "symmetry": "A″ (∥ b)", "relative_intensity": 0, "raman_active": true, "kinetic_energy": "Cu 72%, Se 23%"}, {"frequency_cm-1": 115, "symmetry": "A′ (⊥ b)", "relative_intensity": 0, "raman_active": true, "kinetic_energy": "Ta 45%, Cu 32%"}, {"frequency_cm-1": 115, "symmetry": "A″ (∥ b)", "relative_intensity": 0, "raman_active": true, "kinetic_energy": "Ta 36%, Cu 36%, Se 15%"}, {"frequency_cm-1": 123, "symmetry": "A′ (⊥ b)", "relative_intensity": 0, "raman_active": true, "kinetic_energy": "Cu 29%, Ta 29%, Te 20%"}, {"frequency_cm-1": 133, "symmetry": "A′ (⊥ b)", "relative_intensity": 0, "raman_active": true, "kinetic_energy": "Cu 80%"}, {"frequency_cm-1": 137, "symmetry": "A″ (∥ b)", "relative_intensity": 1, "raman_active": true, "kinetic_energy": "Cu 67%, Se 22%"}, {"frequency_cm-1": 143, "symmetry": "A′ (⊥ b)", "relative_intensity": 0, "raman_active": true, "kinetic_energy": "Cu 72%"}, {"frequency_cm-1": 151, "symmetry": "A′ (⊥ b)", "relative_intensity": 0, "raman_active": true, "kinetic_energy": "Cu 45%, Te 30%, Se 23%"}, {"frequency_cm-1": 156, "symmetry": "A″ (∥ b)", "relative_intensity": 0, "raman_active": true, "kinetic_energy": "Cu 40%, Se 38%, Te 22%"}, {"frequency_cm-1": 163, "symmetry": "A″ (∥ b)", "relative_intensity": 0, "raman_active": true, "kinetic_energy": "Cu 51%, Se 36%"}, {"frequency_cm-1": 171, "symmetry": "A″ (∥ b)", "relative_intensity": 0, "raman_active": true, "kinetic_energy": "Se 60%, Cu 39%"}, {"frequency_cm-1": 171, "symmetry": "A′ (⊥ b)", "relative_intensity": 5, "raman_active": true, "kinetic_energy": "Cu 57%, Se 42%"}, {"frequency_cm-1": 179, "symmetry": "A′ (⊥ b)", "relative_intensity": 2, "raman_active": true, "kinetic_energy": "Se 52%, Cu 45%"}, {"frequency_cm-1": 222, "symmetry": "A′ (⊥ b)", "relative_intensity": 8, "raman_active": true, "kinetic_energy": "Te 49%, Ta 26%"}, {"frequency_cm-1": 255, "symmetry": "A″ (∥ b)", "relative_intensity": 0, "raman_active": true, "kinetic_energy": "S 84%", "motion": "stretches Cu–S"}, {"frequency_cm-1": 256, "symmetry": "A′ (⊥ b)", "relative_intensity": 1, "raman_active": true, "kinetic_energy": "S 77%", "motion": "stretches Cu–S"}, {"frequency_cm-1": 271, "symmetry": "A′ (⊥ b)", "relative_intensity": 32, "raman_active": true, "kinetic_energy": "Se 59%, Ta 26%"}, {"frequency_cm-1": 282, "symmetry": "A″ (∥ b)", "relative_intensity": 50, "raman_active": true, "kinetic_energy": "Se 57%, Ta 34%"}, {"frequency_cm-1": 403, "symmetry": "A′ (⊥ b)", "relative_intensity": 100, "raman_active": true, "kinetic_energy": "S 86%", "motion": "stretches Ta–S"}]}, "structure": {"cell": {"a": 8.033, "b": 8.074, "c": 5.712, "beta": 92.48}, "sites": [["Cu", "2a", 0, 0, 0], ["Cu", "4b", 0.2443, 0.2432, 0.4933], ["Ta", "2a", 0.992, 0, 0.4983], ["Te", "2a", 0.7204, 0, 0.2189], ["Se", "4b", 0.4995, 0.2533, 0.7441], ["S", "2a", 0.2235, 0, 0.2729]], "relaxed_in": "r²SCAN", "starting_structure": "a calculated one from the Materials Project"}, "ground_state": {"method": "r²SCAN", "program": "dft", "energy_above_hull_meV_per_atom": 0, "magnetic_order": "none"}, "notes_on_the_results": {"notes": ["The Born charges, as means over directions and each element's atoms, are 0.30 for Cu, 1.74 for Ta, −0.36 for Te, −0.74 for Se and −0.80 for S. A line's dipole needn't follow from the mean Born charges, since their principal values run from −1.19 to 0.09 for Te, from −1.65 to −0.22 for Se and from −1.87 to −0.22 for S."]}, "run_times": {"this_property": ["r²SCAN DFPT Γ-point phonons, permittivity and Born charges with their ground state (8 atoms, 96 k-points, further k-points of its own for the field's response): 45 s on 16 vCPUs (AMD EPYC)."]}}